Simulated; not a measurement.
{"formula": "LaAg4Zn8", "space_group": "I4/mmm", "property": "plasma frequency and Fermi velocity", "method": {"name": "r²SCAN", "program": "The DFT code and BoltzTraP2 26.3.1", "known_error": "In our tests on 28 metals, its plasma frequencies missed the measured ones by 13% in the median and were mostly too high, most of all in the magnets Fe and FeSn, at 1.7 and 2.6 times the measured."}, "notes": ["BoltzTraP2 interpolated the bands from 1503 irreducible k-points. The sums over the Fermi surface are at 300 K, without spin–orbit coupling. The plasma frequency is Drude's, unscreened. All electrons are taken to have one mean free path λ, which isn't calculated. Correlations that make electrons heavier are left out."], "structure": {"cell": {"a": 9.116, "c": 5.404}, "sites": [["La", "2a", 0, 0, 0], ["Ag", "8f", 0.25, 0.25, 0.25], ["Zn", "8i", 0.3592, 0, 0], ["Zn", "8j", 0.2762, 0.5, 0]], "relaxed_in": "r²SCAN", "starting_structure": "a calculated one from the Alexandria database"}, "values": {"plasma_frequency_eV": 5.01, "rms_fermi_velocity_1e5_m_per_s": 5.94, "resistivity_times_mean_free_path_1e-16_ohm_m2": 12.5, "lowest_plasma_frequency_eV": 4.68, "highest_plasma_frequency_eV": 5.62, "resistivity_times_mean_free_path_along_best_axis_1e-16_ohm_m2": 10.6, "resistivity_times_mean_free_path_along_worst_axis_1e-16_ohm_m2": 13.7}, "ground_state": {"method": "r²SCAN", "program": "dft", "energy_above_hull_meV_per_atom": 98, "magnetic_order": "none"}, "notes_on_the_results": {"notes": ["The plasma frequency is 4.68 eV in the ab plane and 5.62 along c, with a root mean square of 5.01. On their own k-mesh, these sums have 0.47 states per eV and atom at the Fermi level.", "The resistivity times λ is 13.7 × 10⁻¹⁶ Ω m² in the ab plane and 10.6 along c, with a harmonic mean of 12.5."]}, "run_times": {"this_property": ["r²SCAN single point with band energies (13 atoms, 180 k-points, bands at 42 k-points): 35 s on 4 vCPUs (Intel Xeon).", "r²SCAN single point with band energies, 8 runs (13 atoms, 180 k-points): from 16 s (bands at 320 k-points) to 65 s (bands at 714 k-points) on 16 vCPUs, summing to 4.3 min.", "BoltzTraP2, band interpolation and Boltzmann transport, 5 runs (13 atoms, 7 bands): from 6 s (42 irreducible k-points) to 19 s (1,503 irreducible k-points) on 4 vCPUs (AMD EPYC), summing to 48 s.", "Together these used 74 vCPU-minutes."]}}